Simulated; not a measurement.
{"series": "A molecule parts over two of the surface's atoms (the etchant: HI; the proton's relay: none; the atoms to which its halves are drawn: a cation and NH₂)", "what_changes": "the surface and its site", "about": "These values are gathered from the members' own records, and the series may have further members that aren't given here. A pair of members is compared in the methods that have both. The methods disagree on it if two put it in opposite orders, each by more than any stated margin, and it's otherwise too close to tell if one is within that margin. Signs are counted likewise. A percentage is null where the mean size is within the margin. Agreement between methods doesn't show that they're right.", "quantities": [{"quantity": "the reaction energy, in eV", "methods_and_checks": ["Plane-wave PAW DFT on slabs in the DFT code, with no zero-point terms. A learned potential proposed the structures, r²SCAN+rVV10 converged them, and any other method is a single point on those. This sort of step hasn't been checked against measurements. Where 17 saddles from the same search were set against experiments, mostly for small molecules on silicon and metals, r²SCAN+rVV10's energy from the gas was off by 0.38 eV on average (70% of their mean size), and too low in 16. RPBE has no dispersion term, so can put a state that dispersion binds, as it does a large adsorbed molecule, far too high. The methods' agreement is therefore also counted without it."], "members": [{"member": "GaN(0001), with NH₂ on three in four of the top Ga atoms and NH₃ on the rest; Ga and NH₂", "note": "Its own record lists a doubt. In its adsorbed complex a proton is shared or has passed to a base. Its path frees another of the surface's groups than the named one. It's to the lowest product found.", "r²SCAN+rVV10": -0.98, "HSE06-D3(BJ)": -1.23, "rev-vdW-DF2": -0.93, "RPBE": -0.74, "ωB97M-V": -0.97}, {"member": "aminated monoclinic HfO₂(001), with 3.8 bridging NH₂ and 3.8 bridging OH per nm²; Hf and NH₂", "note": "It's to the lowest product found. The path's own is -0.21 eV in r²SCAN+rVV10. r²SCAN+rVV10 chose that product, and in RPBE the record's other one is lower.", "r²SCAN+rVV10": -0.38, "HSE06-D3(BJ)": -0.59, "rev-vdW-DF2": -0.32, "RPBE": -0.34, "ωB97M-V": -0.41}], "agreement": {"margin": 0.03, "all methods but RPBE": {"on_each_member's_sign": {"agree": 2, "disagree": 0}, "on_each_pair's_order": {"agree": 1, "disagree": 0}}, "all methods": {"on_each_member's_sign": {"agree": 2, "disagree": 0}, "on_each_pair's_order": {"agree": 1, "disagree": 0}}, "HSE06-D3(BJ) against r²SCAN+rVV10": {"on_each_member's_sign": {"agree": 2, "disagree": 0}, "on_each_pair's_order": {"agree": 1, "disagree": 0}, "mean_difference": -0.23, "mean_absolute_difference_as_percent_of_the_mean_size": 33.8, "mean_absolute_difference_in_changes_between_members_as_percent_of_their_mean_size": 6.7}, "rev-vdW-DF2 against r²SCAN+rVV10": {"on_each_member's_sign": {"agree": 2, "disagree": 0}, "on_each_pair's_order": {"agree": 1, "disagree": 0}, "mean_difference": 0.055, "mean_absolute_difference_as_percent_of_the_mean_size": 8.1, "mean_absolute_difference_in_changes_between_members_as_percent_of_their_mean_size": 1.7}, "ωB97M-V against r²SCAN+rVV10": {"on_each_member's_sign": {"agree": 2, "disagree": 0}, "on_each_pair's_order": {"agree": 1, "disagree": 0}, "mean_difference": -0.01, "mean_absolute_difference_as_percent_of_the_mean_size": 2.9, "mean_absolute_difference_in_changes_between_members_as_percent_of_their_mean_size": 6.7}, "RPBE against r²SCAN+rVV10": {"on_each_member's_sign": {"agree": 2, "disagree": 0}, "on_each_pair's_order": {"agree": 1, "disagree": 0}, "mean_difference": 0.14, "mean_absolute_difference_as_percent_of_the_mean_size": 20.6, "mean_absolute_difference_in_changes_between_members_as_percent_of_their_mean_size": 33.3}}}]}